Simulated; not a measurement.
{"guest": "N", "face": "TiSi(210)", "about": "N on the face and between the atoms under it. That bears on whether it gathers at the face of a growing film of TiSi, or is buried in it. The face was cut from the crystal with a = 6.52, b = 3.63, c = 4.99 Å, with Si and Ti outermost.", "coverage": "1 N atom in the cell, or 1.0 on each nm²", "method": "Plane-wave PAW DFT in VASP 6.6.1, with its usual datasets at 450 eV. rev-vdW-DF2 made the structures, from the proposals of the learned potential PET-MAD. RPBE, BEEF-vdW and r²SCAN+rVV10 are single points on those, with all lengths scaled to each one's own lattice. The face is an ideal one, in a small cell with no other defect, and energies are electronic unless they say otherwise. The slab is Ti40Si40, 10.6 Å thick with its lowest 24 atoms held, in a cell of 0.97 nm² by 24 Å. Its k-mesh is 2×2 shifted for structures and 3×4 shifted for energies, which are extrapolated from a Gaussian smearing of 0.2 eV, and have a dipole correction. The slab's runs have no spin, and each state was tested for a magnet from one start in rev-vdW-DF2. Against rev-vdW-DF2's, lengths are +1.0% in RPBE, +0.1% in BEEF-vdW, -0.2% in r²SCAN+rVV10. A depth is measured from the surface that a ball of radius 4 Å traces as it rolls over the film's nuclei. An atom is on the face where that is negative, shallow down to 2.15 Å, and deep from there to 4.3 Å.", "search": "PET-MAD relaxed 224 starts of the atom, on the face and under it, and found 28 minima that leave the other atoms on their sites. DFT relaxed the lowest few of each zone, and also started in up to three shallow holes where PET-MAD has no minimum. A zone's state is the lowest that ended there. Any structure in which whole planes of the film had slid was set aside, even if lower, since these values are for the unfaulted film. PET-MAD then tried 59 bands between near minima, and 48 pushes of the atom. A top is the highest saddle that DFT converged on the lowest route that was found between two states, and was followed down on both sides. A route may begin at any site on the face whose depth is less than −0.8 Å, since moves along the face are taken to be easier. A lower state or route may exist, and a hop this near the face needn't have the bulk's barrier.", "known_errors": ["Our check against measurements, mostly quoted ones, had only lone atoms in pure metals, with no halogen and only two on a lattice site. It added the interstitials' zero-point energies. For the deepest H's energy against the enthalpy of solution in the bulk, in 14 cases (H), rev-vdW-DF2 was off by a mean 0.11 eV (24% of their mean size), and by 21% in the changes between them, which met our mark. The first figure is 42% in RPBE, 52% in BEEF-vdW and 23% in r²SCAN+rVV10. For the face's state against the deepest, beside the enthalpy of segregation, in 15 cases (C, S, Si and H), rev-vdW-DF2 was off by a mean 0.29 eV (23% of their mean size), and by 56% in the changes between them, which missed our mark. The first figure is 25% in RPBE, 25% in BEEF-vdW and 30% in r²SCAN+rVV10. Those on a lattice site were off by 0.70 eV (50%) and 0.75 eV (79%), against measurements that we had marked beforehand as weak.", "For the barriers against measured ones, most of which are of diffusion in the bulk and were set beside the inner hop's, in 15 cases (C, H, N and O), rev-vdW-DF2 was off by a mean 0.24 eV (18% of their mean size), and by 34% in the changes between them, which missed our mark. The first figure is 17% in RPBE, 19% in BEEF-vdW and 19% in r²SCAN+rVV10.", "In random samples, the differences between a case's states and tops moved by a mean 0.01 eV (1% of their mean size) and at most 0.10 eV, in 174 cases, with two more k-points each way in rev-vdW-DF2. Lone atoms' formation energies then moved by a mean 0.01 eV (1% of their mean size) and at most 0.14 eV, in 171 cases. The Bader charges' grid wasn't tested.", "Our DFT code, a second code with its own datasets, differed on the energies between states and tops by a mean 0.02 eV (1% of their mean size) and at most 0.14 eV, in 122 cases, and in r²SCAN+rVV10 by a mean 0.02 eV (1% of their mean size) and at most 0.15 eV, in 122 cases. It didn't repeat the formation energies.", "On lattice sites, a larger slab moved those differences in rev-vdW-DF2 by a mean 0.11 eV (13% of their mean size) and at most 0.53 eV, in 18 cases, and the formation energies by a mean 0.09 eV (5% of their mean size) and at most 0.59 eV, in 20 cases.", "Between the atoms, a larger slab moved those differences in rev-vdW-DF2 by a mean 0.08 eV (4% of their mean size) and at most 0.37 eV, in 9 cases, and the formation energies by a mean 0.05 eV (4% of their mean size) and at most 0.20 eV, in 9 cases.", "With three times the starts, on the same potential, 1 of 119 states and 1 of 15 tops were new or over 0.05 eV lower."], "states": {"on the face": {"formation_energy_eV": {"from": "NH3 less 3/2 H2, in the gas", "rev-vdW-DF2": -0.39, "RPBE": 0.03, "BEEF-vdW": -0.23, "r²SCAN+rVV10": -0.29, "range": "0.42 eV, 179% of their mean size", "signs": "too near zero to tell"}, "in_rev-vdW-DF2": {"depth_Å": -1.27, "height_over_the_clean_face's_outermost_atoms_Å": 0.58, "nearest_neighbours_Å": {"Si": [1.78], "Ti": [1.91, 1.98]}, "bader_charge_e": -1.65, "largest_move_of_a_film_atom_Å": 0.18, "strain_energy_of_the_film_without_its_guests_on_the_structures_mesh_eV": 0.3, "wavenumbers_cm-1": "418 497 543", "it_and_its_neighbours_Å": "N 0.00 0.00 0.58; Si 0.49 1.63 0.08; Ti -1.66 0.17 -0.35; Ti 1.08 -1.03 -0.71"}}, "shallow": {"formation_energy_eV": {"from": "NH3 less 3/2 H2, in the gas", "rev-vdW-DF2": 0.05, "RPBE": 0.73, "BEEF-vdW": 0.48, "r²SCAN+rVV10": 0.32, "range": "0.68 eV, 172% of their mean size", "signs": "agree"}, "energy_over_that_on_the_face_eV": {"rev-vdW-DF2": 0.44, "RPBE": 0.71, "BEEF-vdW": 0.71, "r²SCAN+rVV10": 0.61, "range": "0.27 eV, 44% of their mean size", "signs": "agree"}, "in_rev-vdW-DF2": {"depth_Å": 1.16, "height_over_the_clean_face's_outermost_atoms_Å": -1.93, "nearest_neighbours_Å": {"Ti": [1.97, 1.99, 2.05, 2.08], "Si": [1.97]}, "bader_charge_e": -1.71, "largest_move_of_a_film_atom_Å": 0.27, "strain_energy_of_the_film_without_its_guests_on_the_structures_mesh_eV": 0.68, "wavenumbers_cm-1": "397 437 593", "it_and_its_neighbours_Å": "N 0.00 0.00 -1.93; Ti 0.28 1.51 -0.70; Si 0.29 1.38 -3.31; Ti -1.26 -0.77 -3.27; Ti -0.34 -1.50 -0.58; Ti 1.91 -0.52 -2.57"}}, "deep": {"formation_energy_eV": {"from": "NH3 less 3/2 H2, in the gas", "rev-vdW-DF2": 0.73, "RPBE": 1.39, "BEEF-vdW": 1.14, "r²SCAN+rVV10": 1.02, "range": "0.66 eV, 62% of their mean size", "signs": "agree"}, "energy_over_that_on_the_face_eV": {"rev-vdW-DF2": 1.12, "RPBE": 1.36, "BEEF-vdW": 1.36, "r²SCAN+rVV10": 1.31, "range": "0.24 eV, 19% of their mean size", "signs": "agree"}, "in_rev-vdW-DF2": {"depth_Å": 3.39, "height_over_the_clean_face's_outermost_atoms_Å": -3.99, "nearest_neighbours_Å": {"Ti": [1.96, 1.97, 2.24, 2.25], "Si": [2.06, 2.12]}, "bader_charge_e": -1.75, "largest_move_of_a_film_atom_Å": 0.23, "strain_energy_of_the_film_without_its_guests_on_the_structures_mesh_eV": 0.61, "wavenumbers_cm-1": "256 383 646", "it_and_its_neighbours_Å": "N 0.00 0.00 -3.99; Ti 1.23 0.39 -2.52; Ti -1.48 0.46 -5.22; Si 0.91 1.61 -4.89; Si -1.46 0.49 -2.53; Ti -0.80 -1.94 -3.23; Ti 1.40 -0.85 -5.53"}}}, "barriers": {"rates": "By transition-state theory for one atom, at kT/h over the highest in free energy of the top and the two states, with no tunnelling or count of equivalent paths. Only that atom vibrates, harmonically and as in rev-vdW-DF2, with modes under 50 cm⁻¹ raised to that. At a top it has the two modes across its own motion.", "°C": [200, 300, 400], "from the face to the shallow state": {"route": "PET-MAD's route has 1 saddle. DFT tried the tops of 3 routes.", "inward": {"barrier_eV": {"rev-vdW-DF2": 1.12, "RPBE": 1.39, "BEEF-vdW": 1.4, "r²SCAN+rVV10": 1.39, "range": "0.28 eV, 21% of their mean size"}, "rev-vdW-DF2_zero_point_change_to_the_top_eV": -0.03, "rev-vdW-DF2_prefactor_at_300_°C_per_s": "9.0e+12", "log10_rate_constant_per_s": {"rev-vdW-DF2": [1.3, 3.4, 4.8], "RPBE": [-1.5, 1.0, 2.8], "BEEF-vdW": [-1.6, 1.0, 2.8], "r²SCAN+rVV10": [-1.6, 1.0, 2.8], "range": [2.9, 2.4, 2.0]}}, "outward": {"barrier_eV": {"rev-vdW-DF2": 0.68, "RPBE": 0.68, "BEEF-vdW": 0.69, "r²SCAN+rVV10": 0.78, "range": "0.10 eV, 14% of their mean size"}, "rev-vdW-DF2_zero_point_change_to_the_top_eV": -0.03, "rev-vdW-DF2_prefactor_at_300_°C_per_s": "8.5e+12", "log10_rate_constant_per_s": {"rev-vdW-DF2": [6.0, 7.2, 8.1], "RPBE": [6.0, 7.2, 8.1], "BEEF-vdW": [5.9, 7.1, 8.0], "r²SCAN+rVV10": [4.9, 6.4, 7.4], "range": [1.1, 0.8, 0.7]}}, "top_in_rev-vdW-DF2": {"depth_Å": 0.71, "height_over_the_clean_face's_outermost_atoms_Å": -1.47, "nearest_neighbours_Å": {"Ti": [1.92, 1.96, 1.99, 2.22], "Si": [2.17]}, "bader_charge_e": -1.58, "largest_move_of_a_film_atom_Å": 0.19, "strain_energy_of_the_film_without_its_guests_on_the_structures_mesh_eV": 0.39, "wavenumbers_cm-1": "394 517", "it_and_its_neighbours_Å": "N 0.00 0.00 -1.47; Ti -0.85 -1.32 -0.35; Ti -0.18 1.86 -0.86; Ti 1.56 -0.07 -2.69; Si 1.50 -0.33 0.07; Ti -1.50 -0.28 -3.08"}, "minima_on_its_two_sides_in_rev-vdW-DF2": {"outer": {"is": "shallow", "depth_Å": 0.79, "eV_against_the_top_on_the_structures_mesh": -0.03}, "inner": {"is": "shallow", "depth_Å": 1.16, "eV_against_the_top_on_the_structures_mesh": -0.66}}}, "from the shallow state to the deep state": {"route": "PET-MAD's route has 3 saddles, of which DFT tried the highest 2. DFT tried the tops of 2 routes.", "inward": {"barrier_eV": {"rev-vdW-DF2": 1.49, "RPBE": 1.36, "BEEF-vdW": 1.43, "r²SCAN+rVV10": 1.49, "range": "0.13 eV, 9% of their mean size"}, "rev-vdW-DF2_zero_point_change_to_the_top_eV": -0.01, "rev-vdW-DF2_prefactor_at_300_°C_per_s": "6.5e+12", "log10_rate_constant_per_s": {"rev-vdW-DF2": [-3.0, -0.2, 1.8], "RPBE": [-1.6, 1.0, 2.8], "BEEF-vdW": [-2.2, 0.4, 2.3], "r²SCAN+rVV10": [-2.9, -0.2, 1.8], "range": [1.4, 1.2, 1.0]}}, "outward": {"barrier_eV": {"rev-vdW-DF2": 0.81, "RPBE": 0.71, "BEEF-vdW": 0.77, "r²SCAN+rVV10": 0.79, "range": "0.10 eV, 13% of their mean size"}, "rev-vdW-DF2_zero_point_change_to_the_top_eV": -0.01, "rev-vdW-DF2_prefactor_at_300_°C_per_s": "4.7e+12", "log10_rate_constant_per_s": {"rev-vdW-DF2": [4.1, 5.6, 6.6], "RPBE": [5.2, 6.5, 7.4], "BEEF-vdW": [4.5, 5.9, 7.0], "r²SCAN+rVV10": [4.3, 5.8, 6.8], "range": [1.1, 0.9, 0.8]}}, "top_in_rev-vdW-DF2": {"depth_Å": 2.59, "height_over_the_clean_face's_outermost_atoms_Å": -3.24, "nearest_neighbours_Å": {"Si": [1.76], "Ti": [1.89, 1.92, 2.09]}, "bader_charge_e": -1.75, "largest_move_of_a_film_atom_Å": 0.43, "strain_energy_of_the_film_without_its_guests_on_the_structures_mesh_eV": 1.02, "wavenumbers_cm-1": "534 657", "it_and_its_neighbours_Å": "N 0.00 0.00 -3.24; Si 0.10 -1.52 -2.36; Ti -1.70 0.83 -3.23; Ti 1.57 0.94 -2.64; Ti 0.14 -1.06 -5.03"}, "minima_on_its_two_sides_in_rev-vdW-DF2": {"outer": {"is": "shallow", "depth_Å": 2.05, "eV_against_the_top_on_the_structures_mesh": -0.54}, "inner": {"is": "deep", "depth_Å": 3.42, "eV_against_the_top_on_the_structures_mesh": -0.78}}}}, "doubts": ["Some of these results are doubtful; see the notes after them."], "notes_on_the_results": {"doubts": ["The top before the shallow state isn't on PET-MAD's lowest route, which gave none in DFT, so it may be too high. DFT found no saddle between the proposed route's minima."]}, "run_times": ["rev-vdW-DF2 single points on a crystal at several volumes in VASP (8 atoms): 549 s on 16 vCPUs (Intel Xeon).", "RPBE single points on a crystal at several volumes in VASP (8 atoms): 211 s on 16 vCPUs (Intel Xeon).", "BEEF-vdW single points on a crystal at several volumes in VASP (8 atoms): 566 s on 16 vCPUs (Intel Xeon).", "r²SCAN+rVV10 single points on a crystal at several volumes in VASP (8 atoms): 863 s on 16 vCPUs (AMD EPYC).", "a search with the learned potential PET-MAD, 6 runs (80 to 81 atoms): 21 to 2,401 s each on 16 vCPUs (AMD EPYC, Intel Xeon).", "rev-vdW-DF2 relaxation of a slab in VASP, with the learned potential PET-MAD choosing the steps, 17 runs (80 to 81 atoms): 752 to 2,848 s each on 16 vCPUs (AMD EPYC, Intel Xeon).", "rev-vdW-DF2 single point on a slab in VASP, with Bader's charges by critic2, 6 runs (80 to 81 atoms): 1,205 to 4,116 s each on 16 vCPUs (AMD EPYC, Intel Xeon).", "RPBE, BEEF-vdW and r²SCAN+rVV10 single points on a slab in VASP, 6 runs (80 to 81 atoms): 4,354 to 9,284 s each on 16 vCPUs (AMD EPYC, Intel Xeon).", "rev-vdW-DF2 test for spin in VASP (80 atoms): 1,394 s on 16 vCPUs (AMD EPYC).", "rev-vdW-DF2 single point on a slab in VASP, with Bader's charges by critic2 (81 atoms): 1,379 s on 32 vCPUs (AMD EPYC).", "rev-vdW-DF2 test for spin, force constants of a guest, and single point without it in VASP, 5 runs (81 atoms): 2,611 to 10,180 s each on 16 vCPUs (AMD EPYC, Intel Xeon).", "rev-vdW-DF2 search for a saddle in VASP, with the learned potential PET-MAD choosing the steps, 7 runs (81 atoms): 1,644 to 4,062 s each on 16 vCPUs (AMD EPYC, Intel Xeon).", "rev-vdW-DF2 band between two minima in VASP, with the learned potential PET-MAD choosing the steps (81 atoms): 1,988 s on 32 vCPUs (AMD EPYC).", "rev-vdW-DF2 relaxations from a saddle's two sides in VASP, with the learned potential PET-MAD choosing the steps, 3 runs (81 atoms): 1,646 to 3,624 s each on 16 vCPUs (AMD EPYC).", "rev-vdW-DF2 relaxation of a molecule, and its single points in four functionals, in VASP, 2 runs (2 to 4 atoms): 132 to 197 s each on 16 vCPUs (AMD EPYC, Intel Xeon)."]}